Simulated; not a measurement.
{"formula": "Cs2Pt3S4", "space_group": "Fmmm", "property": "lattice thermal conductivity", "of": {"temperature_K": 300}, "method": {"name": "the phonons' Boltzmann equation with three-phonon, four-phonon and isotope scattering, and wave-like tunnelling between branches, on forces from r²SCAN+rVV10", "program": "The DFT code, phono3py 4.13 and FourPhonon 1.3, with our own scripts for the force constants", "known_error": "In our test of r²SCAN near 300 K on 44 crystals that are bonded in three dimensions, it lay typically 13% above single crystals' measured values and 50% above polycrystals', and one in ten was off by a factor of 2."}, "notes": ["The conductivity is a mean over directions, for the perfect lattice as it is at 0 K, whether or not that survives to this temperature.", "The force constants were fitted to the forces in 132 randomly displaced supercells, with Born charges found by perturbation theory with r²SCAN.", "The strongest bonds set the cubic forces' share, which says little of a loosely held atom.", "The carriers' medians are weighted by the heat that each mode carries, and that of the free path needn't be the product of the other two. These medians follow whichever modes still carry the heat, so more scattering can raise them.", "The carriers' speed along a direction is only its part that way, and the figures that name no direction are of the mean.", "Branches are counted from the lowest at each wavevector.", "The phonons' mesh has 1,100 wavevectors, and a listed mode's share of the heat is that of all its equivalent wavevectors together. The modes nearest Γ also stand for the longer waves that the mesh misses, so their shares, and those of the lowest frequencies, depend on the mesh.", "Tunnelling between branches is in the conductivity, and is left out of the shares of the heat and of the medians.", "The grains' walls are taken to scatter every phonon. The values by axis within one grain include tunnelling.", "An element's sites are numbered in the order in which the structure lists them.", "Wavevectors q are in the reciprocal axes of the conventional cell.", "The values leave out spin–orbit coupling.", "The remaining notes are on the crystal's structure and ground state.", "The gap in r²SCAN+rVV10 is typically 20 to 30% too narrow, by our tests."], "caution": "The crystal's structure or ground state is in some doubt; see the notes after the results.", "structure": {"cell": {"a": 6.414, "b": 10.937, "c": 13.447}, "sites": [["Cs", "8i", 0, 0, 0.3444], ["Pt", "4a", 0, 0, 0], ["Pt", "8e", 0.25, 0.25, 0], ["S", "16m", 0, 0.168, 0.1098]], "relaxed_in": "r²SCAN+rVV10", "starting_structure": "a measured one from the Crystallography Open Database"}, "values": {"conductivity_W_per_m_K": 3.4, "conductivity_by_axis_W_per_m_K": {"a": 5.1, "b": 4.6, "c": 0.62}, "isotopically_pure_conductivity_W_per_m_K": 3.5, "conductivity_in_100_nm_grains_W_per_m_K": 2.7, "conductivity_by_axis_within_one_100_nm_grain_W_per_m_K": {"a": 4.1, "b": 3.6, "c": 0.43}, "frequency_below_which_heat_is_carried_in_100_nm_grains_cm-1": {"50%": 72, "90%": 150}, "percent_of_heat_by_the_lowest_three_branches_in_100_nm_grains": 43, "lattice_thermal_diffusivity_mm2_per_s": 2.4, "isochoric_heat_capacity_MJ_per_m3_K": 1.46, "heat_carriers": {"median_free_path_nm": 17, "median_speed_km_per_s": 1.5, "median_lifetime_ps": 12, "percent_of_heat_capacity_that_carries_half_the_heat": 6.3}, "heat_carriers_along_the_best_direction": {"median_speed_km_per_s": 1.3, "median_lifetime_ps": 11, "percent_of_heat_capacity_that_carries_half_the_heat": 4.1}, "heat_carriers_along_the_worst_direction": {"median_speed_km_per_s": 0.84, "median_lifetime_ps": 24, "percent_of_heat_capacity_that_carries_half_the_heat": 0.36}, "frequency_below_which_heat_is_carried_cm-1": {"50%": 49, "90%": 144}, "percent_of_heat_by_frequency_cm-1": {"0 to 20": 10, "20 to 40": 29, "40 to 60": 14, "60 to 80": 12, "80 to 100": 16, "100 to 120": 7, "120 to 140": 2, "140 to 160": 5, "160 to 180": 2, "over 180": 4}, "percent_of_heat_by_branch": {"1": 14, "2": 15, "3": 21, "4": 1, "5": 1, "6": 1, "7 to 27": 47}, "modes_that_carry_the_most_heat": [{"branch": 3, "at": "q = (1/11, 1/5, 0)", "equivalent_wavevectors": 4, "frequency_cm-1": 25, "speed_km_per_s": 3.2, "lifetime_ps": 50, "percent_of_heat": 1.6}, {"branch": 3, "at": "q = (1/11, 1/5, 1/5)", "equivalent_wavevectors": 8, "frequency_cm-1": 27, "speed_km_per_s": 3.0, "lifetime_ps": 32, "percent_of_heat": 1.6}, {"branch": 3, "at": "q = (0, 1/5, 0)", "equivalent_wavevectors": 2, "frequency_cm-1": 21, "speed_km_per_s": 3.3, "lifetime_ps": 68, "percent_of_heat": 1.6}, {"branch": 3, "at": "q = (1/11, 0, 1/5)", "equivalent_wavevectors": 4, "frequency_cm-1": 17, "speed_km_per_s": 3.0, "lifetime_ps": 48, "percent_of_heat": 1.2}, {"branch": 3, "at": "q = (2/11, 1/5, 1/5)", "equivalent_wavevectors": 8, "frequency_cm-1": 37, "speed_km_per_s": 2.9, "lifetime_ps": 26, "percent_of_heat": 1.0}, {"branch": 3, "at": "q = (0, 1/5, 1/5)", "equivalent_wavevectors": 4, "frequency_cm-1": 22, "speed_km_per_s": 3.0, "lifetime_ps": 33, "percent_of_heat": 1.0}, {"branch": 3, "at": "q = (1/11, 0, 0)", "equivalent_wavevectors": 2, "frequency_cm-1": 16, "speed_km_per_s": 3.3, "lifetime_ps": 53, "percent_of_heat": 0.9}, {"branch": 3, "at": "q = (2/11, 0, 1/5)", "equivalent_wavevectors": 4, "frequency_cm-1": 32, "speed_km_per_s": 3.0, "lifetime_ps": 32, "percent_of_heat": 0.7}], "heat_capacity_weighted_anharmonic_linewidth_percent_of_frequency": 1.1, "cubic_forces_at_classical_thermal_displacements_percent_of_harmonic": 20, "four_phonon_percent_of_heat_carrying_phonons_scattering": 13, "tunnelling_percent_of_conductivity": 2}, "ground_state": {"method": "r²SCAN+rVV10", "program": "dft", "energy_above_hull_meV_per_atom": 0, "magnetic_order": "none"}, "notes_on_the_results": {"notes": ["The conductivity would be 19% higher without four-phonon scattering, and 1% lower in the relaxation-time approximation.", "Our own correction for the longest sound waves, which phono3py's mesh samples poorly, gives 5% of the conductivity.", "By the fitted force constants, the lowest optical mode at Γ is 53 cm⁻¹, moving the atoms mostly along b, with 100% of its kinetic energy on Cs; and the lowest mode of the waves that double the cell, at the zone-boundary point q = (0, 0, 1), is 18 cm⁻¹, moving the atoms mostly along a, with 71% of its kinetic energy on Pt (48% on Pt2 and 23% on Pt1), 15% on S and 13% on Cs. Under 40 cm⁻¹ the fit can be off by tens of cm⁻¹, and can hide a weak instability. A mode can be low because its atoms are heavy, so these shares needn't show which atom is held most loosely.", "A separate calculation of its harmonic spectrum, by frozen waves, found no imaginary mode at its own wavevectors.", "The remaining notes are on the crystal's structure and ground state.", "Learned potentials relaxed some other structures of this formula and put them higher, and DFT didn't calculate them, so one may still be lower."]}, "run_times": {"this_property": ["Drawing of randomly displaced supercells: 1 s on 4 vCPUs (AMD EPYC).", "r²SCAN+rVV10 single point, 124 runs: from 7 s (36 atoms, 6 k-points) to 20 s (45 atoms, 9 k-points) on 16 vCPUs (AMD EPYC), summing to 24 min.", "r²SCAN+rVV10 single point, 12 runs (27 atoms): from 16 s (2×2×2 k-mesh) to 25 s (9 k-points) on 4 vCPUs (AMD EPYC), summing to 3.7 min.", "r²SCAN DFPT permittivity and Born charges with their ground state (9 atoms, 60 k-points, further k-points of its own for the field's response): 14 s on 16 vCPUs (AMD EPYC).", "phono3py and FourPhonon, phonon Boltzmann transport with three-phonon scattering and randomly sampled four-phonon processes, after a fit of force constants to given forces (9 atoms, 1,100 three-phonon q-points): 5.3 min on 16 vCPUs (AMD EPYC).", "Together these used 8.1 vCPU-hours."]}}